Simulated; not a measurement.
{"formula": "BaPdSb", "space_group": "P-6m2", "property": "surface energy and work function", "of": {"face": "(1 0 -1 0)", "terminations": ["Pd, with Sb at 1.32 Å beneath it as cut", "Ba, with Sb at 1.32 Å beneath it as cut"]}, "method": {"name": "r²SCAN+rVV10 on a slab", "program": "dft", "known_error": "In our r²SCAN tests, work functions were 0.2 eV too low on average and up to 0.7 (37 faces of 16 crystals), and five elements' mean surface energies within 21% of measurement; compounds' are untested."}, "notes": ["The surface stress is rough: in our test on one face of a metal, it went from 0.8 to 1.9 N/m with the mesh and the thickness.", "The cut breaks 17.8 Ba–Pd (3.60 Å), 8.9 Ba–Sb (3.60 Å) and 4.5 Pd–Sb (2.64 Å) bonds per nm², for the two new faces together.", "The slab's two sides differ, so its energy and stress are their means, and any pair of numbers is in the order of the terminations.", "The slab is bare and stoichiometric. A learned potential (PET-OMat) chose its cut and starting positions, from which r²SCAN+rVV10 relaxed it, with its middle held. A reconstruction may have been missed, and no other thickness was tried.", "The values leave out spin–orbit coupling."], "values": {"mean_surface_energy_J_per_m2": 1.02, "work_function_eV": [4.63, 2.02], "mean_tensile_surface_stress_averaged_over_directions_N_per_m": -0.2, "outer_atoms_move_out_from_slab_middle_A": [{"Pd": -0.23}, {"Ba": -0.35}]}, "structure": {"cell": {"a": 4.577, "c": 4.903}, "sites": [["Ba", "1a", 0, 0, 0], ["Pd", "1d", "1/3", "2/3", 0.5], ["Sb", "1f", "2/3", "1/3", 0.5]], "relaxed_in": "r²SCAN+rVV10", "starting_structure": "a calculated one, made by putting other elements into a structure from the Materials Project or the Crystallography Open Database and relaxing it with the learned potential PET-OMat", "slab": {"atoms": 12, "thickness_A": 15.9, "surface_cell": {"a": 4.58, "b": 4.9, "gamma": 90.0}}}, "ground_state": {"method": "r²SCAN+rVV10", "program": "dft", "energy_above_hull_meV_per_atom": 0, "magnetic_order": "none"}, "notes_on_the_results": {"notes": ["Another cut of this face gives 1.09 J/m², as the mean of its two sides."]}, "run_times": {"this_property": ["The learned potential PET-OMat, first guess at the structure, which DFT may not use (3 atoms): 7 s on 4 vCPUs (AMD EPYC).", "The learned potential PET-OMat, screening and relaxations of candidate slabs, 3 runs (at most 112 atoms): from 17 s (1 face) to 97 s (12 faces) on 16 vCPUs, summing to 2.2 min.", "r²SCAN+rVV10 relaxation in a fixed cell, 4 runs (cell with vacuum): from 30 s (12 atoms, 64 k-points, 5 steps) to 81 s (24 atoms, 32 k-points, 5 steps) on 16 vCPUs (Intel Xeon), summing to 3.7 min.", "r²SCAN+rVV10 single point, 5 runs: from 29 s (6 atoms, 1,176 k-points) to 90 s (24 atoms, 72 k-points, cell with vacuum) on 16 vCPUs (Intel Xeon), summing to 4.3 min.", "r²SCAN+rVV10 single point, 3 runs: from 45 s (3 atoms, 2,448 k-points) to 94 s (3 atoms, 3,168 k-points) on 4 vCPUs (AMD EPYC), summing to 3.5 min.", "Together these used 3.0 vCPU-hours.", "These runs were for 4 cuts of its faces together."]}}